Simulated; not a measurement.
{"formula": "NaBN2H6", "space_group": "P2_1/c", "property": "electronic permittivity and Born charges", "method": {"name": "HSE06 perturbation theory, with the ions held, on the structure from r²SCAN", "program": "dft", "known_error": "In our tests of HSE06 on 19 crystals without moments, the electronic permittivity was typically 2% from the measured one, and at worst 35% too low, but no tested crystal was molecular or hydrogen-bonded."}, "notes": ["The indices and the reflectance, at normal incidence, hold well below the gap and above the vibrations, and the polarisability is by Clausius and Mossotti's relation. A single permittivity is a mean over directions, and the single index and the reflectance follow from the mean electronic permittivity. The principal indices are listed lowest first, and the birefringence is their spread.", "Tensors have x along a and y in the plane of a and b, and a Born tensor is that of the atom at its site's listed position, with a row for each direction of the field. An element's sites are numbered in the structure's order.", "The structure's stability wasn't tested in HSE06.", "The remaining notes are on the crystal's structure and ground state.", "The gap in r²SCAN is typically 20 to 30% too narrow, by our tests."], "structure": {"cell": {"a": 5.032, "b": 7.804, "c": 10.152, "beta": 116.59}, "sites": [["Na", "4e", 0.1423, 0.0921, 0.3278], ["B", "4e", 0.1556, 0.737, 0.9589], ["N", "4e", 0.0693, 0.6936, 0.5756], ["N", "4e", 0.3103, 0.6005, 0.692], ["H", "4e", 0.0652, 0.1775, 0.6453], ["H", "4e", 0.0989, 0.1074, 0.9686], ["H", "4e", 0.2671, 0.6498, 0.4117], ["H", "4e", 0.3427, 0.6228, 0.0126], ["H", "4e", 0.4298, 0.6872, 0.7713], ["H", "4e", 0.452, 0.5575, 0.652]], "relaxed_in": "r²SCAN", "starting_structure": "a measured one from the Crystallography Open Database"}, "values": {"electronic_permittivity": 2.38, "refractive_index": 1.54, "principal_refractive_indices": [1.531, 1.538, 1.563], "birefringence": 0.032, "reflectance_below_the_gap": 0.046, "electronic_polarisability_Å3_per_formula_unit": 6.72, "electronic_permittivity_tensor": [[2.35, 0, 0.03], [0, 2.37, 0], [0.03, 0, 2.43]], "born_charges_e": [{"site": "Na", "mean": 1.07, "tensor": [[1.0, -0.08, -0.02], [0, 1.1, -0.03], [-0.01, -0.06, 1.11]]}, {"site": "B", "mean": 0.77, "tensor": [[0.76, 0, -0.17], [0, 0.8, -0.02], [-0.19, 0.04, 0.76]]}, {"site": "N1", "mean": -0.73, "tensor": [[-0.86, 0.15, 0.34], [0.01, -0.6, -0.01], [0.46, -0.02, -0.73]]}, {"site": "N2", "mean": -0.44, "tensor": [[-0.33, -0.15, 0.1], [-0.15, -0.5, 0.07], [0.08, 0.19, -0.49]]}, {"site": "H1", "mean": -0.39, "tensor": [[-0.34, 0.07, -0.14], [0.1, -0.31, 0.18], [-0.21, 0.16, -0.53]]}, {"site": "H2", "mean": 0.18, "tensor": [[0.22, 0.13, -0.07], [0.06, 0.19, -0.05], [-0.09, -0.06, 0.13]]}, {"site": "H3", "mean": -0.46, "tensor": [[-0.43, 0.27, 0.11], [0.19, -0.58, -0.08], [0.21, -0.16, -0.38]]}, {"site": "H4", "mean": -0.41, "tensor": [[-0.36, 0.21, -0.15], [0.23, -0.53, 0.19], [-0.07, 0.11, -0.33]]}, {"site": "H5", "mean": 0.22, "tensor": [[0.29, -0.06, -0.1], [0.01, 0.1, 0], [-0.13, -0.1, 0.28]]}, {"site": "H6", "mean": 0.19, "tensor": [[0.05, 0.03, 0.09], [0.11, 0.33, -0.04], [-0.05, 0.05, 0.19]]}]}, "ground_state": {"method": "r²SCAN", "program": "dft", "energy_above_hull_meV_per_atom": 218, "magnetic_order": "none"}, "run_times": {"this_property": ["HSE06 single point (40 atoms, 12 k-points): 13 s on 16 vCPUs (AMD EPYC).", "HSE06 DFPT permittivity and Born charges with their ground state (40 atoms, 12 k-points, further k-points of its own for the field's response): 50 s on 16 vCPUs (AMD EPYC).", "Together these used 17 vCPU-minutes."]}}